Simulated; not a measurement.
{"material": "Nb(110) on TiAl-ended Ti₃AlN(001) (antiperovskite structure)", "family": "metal films on conducting carbides and nitrides", "design": {"metal": "Nb(110)", "substrate": "Ti3AlN(001):TiAl"}, "interface": "Nb(110) on TiAl-ended Ti₃AlN(001) (antiperovskite structure)", "metal_structure": "bcc", "model": "A clean film on a clean face, at 0 K. It is strained to a common cell with at least six of its atoms to a layer, and never to a smaller one or a multiple of that, even where the two lattices match, so it usually meets the face at many different sites. The work of adhesion is the work to part them, or twice the metal's surface energy if that is less. The contact angle follows from it by the Young–Dupré equation.", "method": "r²SCAN+rVV10 with PAW at 450 eV, in the DFT code. The learned potential PET-MAD searched for the face's reconstruction and the film's placing, and DFT relaxed the lowest that it found, with the ceramic's lower half held and the film's outer layers rigid. There is no dipole correction. Each material's crystal and surface energy, and an insulator's band edges, were calculated once beforehand, and aren't among this design's timed runs.", "check_against_measurements": {"summary": "The work of adhesion was compared with published wetting, mostly read at second hand (Samsonov 1980, Xiao 1996, Nicholas 1998, Frage 2002, and others). Nearly all is of liquid drops, whose works were divided by 0.78, the median ratio of the liquids' measured tensions to the calculated surface energies. Only six pairs on these crystals were scored, too few for a verdict. Changes between Ag, Cu, Co and Ni on TiN were 0.89 J/m² off, against 1.68 for predicting none. The one change of substrate was 2.7 J/m² off, against a single doubtful angle for Co on ZrN, so the least change is supported only for a change of metal. On TiN and TiC, Ag, Cu, Co and Sn came out 0.5 to 1.2 J/m² too high. Pairs that reacted in the laboratory or were disputed were left out, though some are allowed here, such as Co on TiC. The angle was not scored, and the height is unchecked. Those six are all on the rock salt structure. Two that were found later, Cu on Mo₂C and Ag on Ti₂SnC, were missed by 0.1 and 0.2 J/m². The second was calculated to wet fully, so its value is just twice silver's surface energy. The other structures are unchecked, as are films of Sb, Bi and compounds.", "properties": {"work of adhesion": {"bar": "missed, with an error in a change of 1.30 J/m² where at most 0.45 was allowed, on 4 independent changes where 8 were needed", "least_change_taken_as_resolved": "1.5 J/m²"}}}, "warnings": ["This face's ending names its highest atoms, or an ionic crystal's highest cation, which needn't make up its whole outer plane."], "work_of_adhesion_J_per_m2": 3.41, "work_to_part_J_per_m2": 3.41, "work_to_part_before_sides_relax_J_per_m2": 3.67, "work_to_part_by_PET_MAD_J_per_m2": 3.08, "given_back_as_sides_relax_J_per_m2": {"film": 0.12, "ceramic": 0.13}, "contact_angle_degrees": 68, "metal_surface_energy_J_per_m2": 2.48, "ceramic_surface_energy_mean_of_both_faces_J_per_m2": 2.02, "first_layer_above_highest_ceramic_atom_angstrom": 2.35, "first_layer_to_nearest_ceramic_atom": {"Nb–Ti": {"least_angstrom": 2.68, "mean_angstrom": 2.88, "film_atoms": 9, "film_atoms_near_the_least": 7, "near_means_within_angstrom": 0.35}, "Nb–Al": {"least_angstrom": 2.72, "mean_angstrom": 2.97, "film_atoms": 9, "film_atoms_near_the_least": 7, "near_means_within_angstrom": 0.35}, "Nb–N": {"least_angstrom": 4.62, "mean_angstrom": 4.77, "film_atoms": 9, "film_atoms_near_the_least": 7, "near_means_within_angstrom": 0.35}}, "in_the_top_angstrom_of_a_cell_of_the_bare_face": "1 Ti and 1 Al", "area_angstrom2": 67.4, "film_principal_strains": [0.017, -0.0412], "angle_as_laid_between_film_shortest_in_plane_bond_and_face_shortest_repeat_degrees": 0.0, "k_mesh": [3, 3, 1], "crystals": ["Ti₃AlN is indexed in Pm-3m, with a = 4.105 Å, as DFT relaxed it. It started from the Materials Project's entry mp-10675, which PET-MAD relaxed first."], "structure_relaxed_by_PET_MAD": {"cell_angstrom": [[8.209, 0.0, 0.0], [0.0, 8.209, 0.0], [0.0, 0.0, 26.946]], "elements": ["Ti", "Ti", "Ti", "Ti", "Al", "Al", "Al", "Al", "Ti", "Ti", "Ti", "Ti", "Ti", "Ti", "Ti", "Ti", "N", "N", "N", "N", "Ti", "Ti", "Ti", "Ti", "Al", "Al", "Al", "Al", "Ti", "Ti", "Ti", "Ti", "Ti", "Ti", "Ti", "Ti", "N", "N", "N", "N", "Nb", "Nb", "Nb", "Nb", "Nb", "Nb", "Nb", "Nb", "Nb", "Nb", "Nb", "Nb", "Nb", "Nb", "Nb", "Nb", "Nb", "Nb", "Nb", "Nb", "Nb", "Nb", "Nb", "Nb", "Nb", "Nb", "Nb", "Nb", "Nb", "Nb", "Nb", "Nb", "Nb", "Nb", "Nb", "Nb"], "positions_angstrom": [[1.854, 6.296, 11.849], [2.238, 1.907, 11.85], [6.319, 5.934, 11.916], [6.0, 2.272, 11.915], [-0.028, 8.336, 11.808], [0.185, 3.937, 11.895], [4.124, 8.075, 11.809], [3.914, 4.259, 11.898], [2.057, -0.002, 9.774], [2.046, 4.101, 9.782], [6.149, -0.003, 9.784], [6.161, 4.102, 9.769], [-0.026, 6.142, 9.768], [0.001, 2.058, 9.78], [4.093, 6.131, 9.784], [4.12, 2.07, 9.772], [2.028, 6.155, 9.777], [2.069, 2.049, 9.778], [6.147, 6.151, 9.818], [6.158, 2.053, 9.816], [2.052, 6.157, 7.698], [2.052, 2.052, 7.698], [6.157, 6.157, 7.698], [6.157, 2.052, 7.698], [0.0, 0.0, 7.698], [0.0, 4.105, 7.698], [4.105, 0.0, 7.698], [4.105, 4.105, 7.698], [2.052, 0.0, 5.819], [2.052, 4.105, 5.819], [6.157, 0.0, 5.819], [6.157, 4.105, 5.819], [0.0, 6.157, 5.82], [0.0, 2.052, 5.82], [4.105, 6.157, 5.82], [4.105, 2.052, 5.82], [2.053, 6.158, 5.5], [2.053, 2.053, 5.5], [6.158, 6.158, 5.5], [6.158, 2.053, 5.5], [10.263, 8.2, 14.124], [7.493, 7.266, 14.297], [12.868, 6.372, 14.169], [10.293, 10.963, 14.403], [7.656, 10.033, 14.173], [13.037, 9.138, 14.289], [10.236, 5.435, 14.399], [7.471, 12.793, 14.4], [13.053, 11.821, 14.4], [11.646, 7.289, 16.653], [8.889, 6.404, 16.728], [6.138, 5.482, 16.722], [11.631, 9.988, 16.727], [8.872, 9.105, 16.655], [6.154, 8.197, 16.686], [11.634, 12.766, 16.722], [8.883, 11.838, 16.722], [6.17, 10.914, 16.723], [10.257, 8.196, 19.116], [7.52, 7.284, 19.116], [12.993, 6.372, 19.116], [10.257, 10.933, 19.116], [7.52, 10.02, 19.116], [12.993, 9.108, 19.116], [10.257, 5.46, 19.116], [7.52, 12.757, 19.116], [12.993, 11.845, 19.116], [11.625, 7.284, 21.446], [8.888, 6.372, 21.446], [6.152, 5.46, 21.446], [11.625, 10.021, 21.446], [8.888, 9.108, 21.446], [6.152, 8.196, 21.446], [11.625, 12.757, 21.446], [8.888, 11.845, 21.446], [6.152, 10.933, 21.446]]}, "structure_relaxed_by_DFT": {"cell_angstrom": [[8.209, 0.0, 0.0], [0.0, 8.209, 0.0], [0.0, 0.0, 26.946]], "elements": ["Ti", "Ti", "Ti", "Ti", "Al", "Al", "Al", "Al", "Ti", "Ti", "Ti", "Ti", "Ti", "Ti", "Ti", "Ti", "N", "N", "N", "N", "Ti", "Ti", "Ti", "Ti", "Al", "Al", "Al", "Al", "Ti", "Ti", "Ti", "Ti", "Ti", "Ti", "Ti", "Ti", "N", "N", "N", "N", "Nb", "Nb", "Nb", "Nb", "Nb", "Nb", "Nb", "Nb", "Nb", "Nb", "Nb", "Nb", "Nb", "Nb", "Nb", "Nb", "Nb", "Nb", "Nb", "Nb", "Nb", "Nb", "Nb", "Nb", "Nb", "Nb", "Nb", "Nb", "Nb", "Nb", "Nb", "Nb", "Nb", "Nb", "Nb", "Nb"], "positions_angstrom": [[1.861, 6.224, 11.807], [2.236, 1.986, 11.81], [6.284, 5.979, 11.907], [6.028, 2.238, 11.908], [0.017, 8.328, 11.812], [0.157, 3.954, 11.871], [4.082, 8.084, 11.81], [3.942, 4.258, 11.873], [2.059, 0.0, 9.76], [2.043, 4.105, 9.773], [6.147, 0.001, 9.798], [6.167, 4.105, 9.765], [-0.019, 6.156, 9.767], [-0.003, 2.053, 9.776], [4.106, 6.14, 9.775], [4.121, 2.076, 9.77], [2.045, 6.151, 9.747], [2.057, 2.058, 9.75], [6.155, 6.163, 9.794], [6.157, 2.047, 9.794], [2.052, 6.157, 7.698], [2.052, 2.052, 7.698], [6.157, 6.157, 7.698], [6.157, 2.052, 7.698], [0.0, 0.0, 7.698], [0.0, 4.105, 7.698], [4.105, 0.0, 7.698], [4.105, 4.105, 7.698], [2.052, 0.0, 5.819], [2.052, 4.105, 5.819], [6.157, 0.0, 5.819], [6.157, 4.105, 5.819], [0.0, 6.157, 5.82], [0.0, 2.052, 5.82], [4.105, 6.157, 5.82], [4.105, 2.052, 5.82], [2.053, 6.158, 5.5], [2.053, 2.053, 5.5], [6.158, 6.158, 5.5], [6.158, 2.053, 5.5], [10.261, 8.197, 14.095], [7.476, 7.249, 14.256], [12.842, 6.36, 14.151], [10.324, 10.98, 14.368], [7.674, 10.036, 14.153], [13.052, 9.143, 14.252], [10.195, 5.4, 14.353], [7.452, 12.797, 14.354], [13.06, 11.806, 14.352], [11.658, 7.315, 16.588], [8.905, 6.386, 16.651], [6.147, 5.485, 16.652], [11.615, 10.007, 16.654], [8.859, 9.078, 16.591], [6.154, 8.198, 16.618], [11.65, 12.763, 16.648], [8.867, 11.843, 16.651], [6.16, 10.911, 16.652], [10.26, 8.199, 18.992], [7.523, 7.287, 18.992], [12.996, 6.375, 18.992], [10.26, 10.935, 18.992], [7.523, 10.023, 18.992], [12.996, 9.111, 18.992], [10.26, 5.462, 18.992], [7.523, 12.76, 18.992], [12.996, 11.848, 18.992], [11.628, 7.287, 21.322], [8.891, 6.375, 21.322], [6.155, 5.462, 21.322], [11.628, 10.023, 21.322], [8.891, 9.111, 21.322], [6.155, 8.199, 21.322], [11.628, 12.76, 21.322], [8.891, 11.848, 21.322], [6.155, 10.935, 21.322]]}, "run_times": ["search of a film's placings with PET-MAD (76 atoms): 67 s on 16 vCPUs (AMD EPYC).", "r²SCAN+rVV10 relaxation of a slab, 5 runs (36 to 76 atoms): 18 to 171 s each on 16 vCPUs (AMD EPYC)."]}